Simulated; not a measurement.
{"title": "A matched pair for the selective deposition of HfO₂: Hf(NMe₂)₄, with SiMe₃(NMe₂) as the inhibitor, on W(110) and on Si₂N₂O", "precursor": "Hf(NMe₂)₄ [tetrakis(dimethylamido)hafnium]", "inhibitor": "SiMe₃(NMe₂) [(dimethylamino)trimethylsilane]", "co-reactant": "H₂O [water]", "series": ["Selective deposition: Hf(NMe₂)₄ [tetrakis(dimethylamido)hafnium], after SiMe₃(NMe₂) [(dimethylamino)trimethylsilane], on two surfaces. The first is bare W(110), and the second is each member in turn"], "method": "Plane-wave PAW DFT, on periodic slabs. Learned potentials quenched any glass and proposed the poses and paths, and r²SCAN+rVV10 refined the lowest, so it gives the structures, bond lengths and charges. The other functionals' energies are single points on those structures, with hybrids only where the slab has a gap. A lower pose or path may exist, and only a few sorts of first reaction were searched. On a layer those were up to three sorts at what is left of the surface, and one attack on the inhibitor.", "known_errors": "Such calculations failed our test of whether they predict a measured selectivity. A kinetic rule, which we fixed beforehand, turned their energies into a call of growth on one surface, on the other, or with no selectivity. It was right for 22 of 50 published cases (44%), where always saying “no selectivity” is right for 25. Of the 25 selective cases it got 6 and had 3 backwards, and it called 9 of the other 25 selective. Where all the functionals agreed it was right for 19 of 38. On 24 further cases it got 11, as does that same guess. This tests the slabs, the energies and that rule together, and says nothing of any one energy's accuracy. The simpler comparisons of rates that are given here weren't tested themselves, and neither they nor the methods' agreement should be read as a forecast of whether or where a film grows. Each surface is one small, ideal patch, which is taken to stay as it is. A rate is that of the most reactive site that was found, however scarce, so a face with few such sites can seem as reactive as one with many. Steps, grain boundaries, dirt, later reactions, the precursor's decomposition in the gas and the growth of nuclei are left out, so a ratio of first steps' rates isn't a film's selectivity. This method's transition states missed our check against measurements: r²SCAN+rVV10 put 18 of 19, mostly of small molecules on silicon and metals, lower against the gas than experiments do, and was off by 0.38 eV on average (76% of their mean size, or 3.7 decades in a rate at 250 °C), and rev-vdW-DF2 by 0.30 eV (59%). A second check judged r²SCAN+rVV10's mean errors by pass marks that we fixed beforehand. Its measurements are mostly of small molecules, and its desorptions mostly of weakly bound ones, near 200 K. The 55 free-energy barriers to desorption from metals were 22% off, mostly too high, which passes, but is no better than guessing one value for all (rev-vdW-DF2 was 30% off, mostly too low, and misses). Without Au and Ag r²SCAN+rVV10's error is 32%, which would miss. The 31 on bare oxides and graphite were 18% off, which passes (rev-vdW-DF2 was 29% off, and misses). The 20 prefactors of desorption were 1.5 decades off, mostly too high, which only just passes, but is no better than guessing one value for all. The 16 free-energy barriers to a first reaction on metals were 26% off, mostly too low, which misses (rev-vdW-DF2 was 26% off, mostly too low, and misses). The 14 free-energy barriers to a layer's decomposition on metals were 51% off, mostly too high, which misses, and is no better than guessing one value for all (rev-vdW-DF2 was 50% off, and misses). The worst was four times too high, in a perfect layer that left its fragments no free site, and 3 more layers gave no value. The 10 chances that a precursor reacts at a collision were 4.2 decades off, too high in 8, which misses, and is no better than guessing one value for all (rev-vdW-DF2 was 4.0 decades off, too high in 8, and misses). About half of those references are our estimates from the dose that saturates a face, whereas the calculation is for its best site. The 12 chances that H₂ or CH₄ reacts at a collision with a metal were 1.6 decades off, too high in 12, which passes (rev-vdW-DF2 was 1.0 decades off, too high in 10, and passes). The 43 full layers' densities were 27% off, which misses. On metals the outcome was right for 42 of 43 molecules that react on heating, and 18 of 27 that leave whole, which misses. Another 5 of its slowest cases hadn't ended. No rate was checked for a precursor of Mo, Ru or Hf, on a native oxide, or for any precursor on a layer. The Si₂N₂O slab isn't in its lowest form. The values here count from the slab as it was prepared, unless they say otherwise.", "definitions": "Energies are electronic ones, in eV, with no zero-point term. A binding energy, a top and a reaction energy count from the surface and the molecule apart, and are negative where they lie lower. A reaction's top is its highest saddle, or what stands in for one, and its products may lie higher still. Its barrier is that top above the whole molecule's bound state, as it's given. No barrier was searched between that state and the gas or a path's start, so the desorption barrier is taken as the binding's size. A reaction's values are those of the site where its path was followed, and its product may lie lower at another. A table of the fastest reaction's rates takes each method's own fastest at each temperature. But on a layer each reaction's way in from the gas was followed too, and gives the top where it's the harder step. A layer's loss counts from the intact layer, with any co-reactant apart. It's that of one of the better-held molecules, so a weaker one may go sooner, and the last ones later. A method that has no value for it is given r²SCAN+rVV10's in the fates. Those and the uptakes are a freshly dosed layer's, before any co-reactant. A star marks what is bound to the surface, and ·H a molecule or ligand that has taken up a hydrogen.", "rates": {"about": "Rates are by transition-state theory, from each named method's energies on r²SCAN+rVV10's structures, with a value for each temperature. The spread is the range of the methods' logarithms. rev-vdW-DF2 and optB88-vdW are close kin, so their agreement shows little. Gases are ideal, with their translation, rigid rotation, symmetry number and spin. Calculated vibrations are r²SCAN+rVV10's harmonic ones, of the whole molecule and of the surface's light atoms that it engages. A small imaginary one counts as real, and any under 50 cm⁻¹ is raised to that. Estimated vibrations come from a rule of ours, which turns a gas's rigid motions into soft vibrations and is fitted to calculated ones, so their prefactors are only typical ones. On 919 calculated states, most of them outside that fit, it misses the free energy's thermal part by 12% on average (about 13-fold in a rate at 280 °C), and by far more with bulky ligands, so it's shifted to match a like calculated state where there is one. For a bulky precursor that is bonded or reacting on an insulator's layer, that shift instead comes from fits of ours to how tightly its structure is held, made on about 4,000 calculated states. With each face left out in turn, they miss those states' thermal part by 5% on average (about threefold in a rate at 250 °C). They're less sure in the most crowded states, and at a top that is no saddle. On a conductor's layer the same fits are used, and are less sure, since they were made on insulators. They're corrected there by half of their mean miss on the clean face, for that precursor or else for others. Every site is taken to cover 0.2 nm², to match the calculated one, to ignore its neighbours and to trap each molecule that strikes it while it's empty. Desorption follows from that by detailed balance. “At once” marks a constant over kT/h, about 10¹³ s⁻¹, where this theory fails and no spread is given. A reaction's rate is how fast an unreacted site is converted for good, if that were its only reaction. A product can fall back until its by-product leaves, or until a further step uses it up, which is assumed to take a second. Only the time that a site spends unreacted is counted, so a rate can exceed that step's. A layer's group that leaves as a molecule counts as lost only once it's in the gas. An H atom that splits off an arriving molecule on a metal is assumed not to return. The rate includes the wait for a molecule, so it can't exceed the collisions, and methods that all reach that limit may still differ on the barrier. Tunnelling, other conformers and a weakly bound molecule's free gliding are left out, so the spread isn't the whole error. These are single steps on an ideal face, and not rates of growth.", "celsius": [150, 250, 350], "pressures_Pa": {"precursor": 10, "inhibitor": 100, "co-reactant": 100}}, "surfaces": {"W(110)": {"is": "bare W(110)", "work_function_eV": {"r²SCAN+rVV10": 4.99}}, "Si₂N₂O": {"is": "amorphous Si₂N₂O with 1.7 NH₂, 3.4 OH and 3.4 NH per nm²", "note": "This is one patch of 1.2 nm² of one glass, whose sites differ from each other and from other patches'. Its top has tetrahedra that share an edge, which may be unusually reactive.", "slab's_band_edges_from_the_vacuum_eV": {"r²SCAN+rVV10": {"highest_filled": -5.58, "lowest_empty": -1.13}, "HSE06-D3(BJ)": {"highest_filled": -6.24, "lowest_empty": -1.03}}}}, "precursor_on_the_clean_surfaces": {"W(110)": {"cell": "1.13 nm², 64 atoms before the gas, 3×3 k-points and 510 eV", "whole_molecule": {"held_by": "3 bonds between its Hf and the face's W and 3 bonds between its N and the face's W", "shortest_distances_Å": {"its Hf to the face's W": 2.97, "its N to the face's W": 2.3}, "its_most_stretched_bond": "Hf–N, by 7%", "bader_charge_of_the_bound_molecule_e": -0.37, "binding_energy_eV": {"r²SCAN+rVV10": -4.02, "rev-vdW-DF2": -3.41, "optB88-vdW": -3.36, "spread": "0.66 eV (16%)"}, "vibrations": "calculated", "desorption": {"log10_prefactor_per_second_at_250_C": 23.8, "log10_rate_constant_per_second": {"r²SCAN+rVV10": [-23.7, -14.6, -8.5], "rev-vdW-DF2": [-16.6, -8.8, -3.6], "optB88-vdW": [-15.9, -8.3, -3.2], "spread": [7.8, 6.3, 5.3]}}}, "fastest_reaction_by_r²SCAN+rVV10_at_250_C": {"equation": "Hf(NMe₂)₄ → C₈H₂₃HfN₄* + H*, by C–H scission", "sort": "scission of one of its C–H bonds", "lengths_at_its_top_Å": {"C–H, parting": 1.48}, "bader_charge_of_the_gas's_atoms_at_its_end_e": -1.24, "barrier_eV": {"r²SCAN+rVV10": 0.4, "rev-vdW-DF2": 0.37, "optB88-vdW": 0.44, "spread": "0.07 eV (18%)"}, "top_eV": {"r²SCAN+rVV10": -3.62, "rev-vdW-DF2": -3.04, "optB88-vdW": -2.92, "spread": "0.70 eV (19%)"}, "vibrations": "calculated", "log10_prefactor_per_second_at_250_C": 13.2}, "log10_rate_of_the_fastest_reaction_per_site_per_second": {"r²SCAN+rVV10": [4.0], "rev-vdW-DF2": [4.0], "optB88-vdW": [4.0]}, "other_reactions": [{"equation": "Hf(NMe₂)₄ → Hf(NMe₂)₃* + NMe₂*", "doubts": ["Some of these results are doubtful; see the notes after them."], "notes_on_the_results": {"doubts": ["At 250 °C its product mostly falls back.", "One of its bonds parts where no saddle was located, so its saddle is that of another stage."]}}]}, "Si₂N₂O": {"cell": "1.18 nm², 115 atoms before the gas, 1×1 k-points and 540 eV", "doubts": ["Some of these results are doubtful; see the notes after them."], "whole_molecule": {"held_by": "1 bond between its N and the face's Si, 2 bonds between its Hf and the face's N and 1 hydrogen bond between its N and the face's H", "shortest_distances_Å": {"its N to the face's Si": 1.85, "its Hf to the face's N": 2.29, "its N to the face's H": 1.61}, "its_most_stretched_bond": "Hf–N, by 21%", "bader_charge_of_the_bound_molecule_e": 0.03, "binding_energy_eV": {"r²SCAN+rVV10": -1.54, "rev-vdW-DF2": -1.11, "optB88-vdW": -1.45, "HSE06-D3(BJ)": -1.5, "ωB97M-V": -1.7, "spread": "0.59 eV (38%)"}, "vibrations": "calculated", "desorption": {"log10_prefactor_per_second_at_250_C": 24.4, "log10_rate_constant_per_second": {"rev-vdW-DF2": [12.9, "at once", "at once"], "optB88-vdW": [8.8, 11.8, "at once"], "HSE06-D3(BJ)": [8.2, 11.3, "at once"], "ωB97M-V": [5.8, 9.4, 11.8]}}}, "fastest_reaction_by_r²SCAN+rVV10_at_250_C": {"equation": "O–H* + Hf(NMe₂)₄ → O–Hf(NMe₂)₃* + HNMe₂, with further changes of bonds", "sort": "exchange of its NMe₂ with the face's O–H", "lengths_at_its_top_Å": {"O–H, parting": 1.72, "H–N, forming": 1.04, "Hf–O, forming": 2.85}, "barrier_eV": {"r²SCAN+rVV10": 0.05, "rev-vdW-DF2": -0.03, "optB88-vdW": -0.06, "HSE06-D3(BJ)": 0.05, "ωB97M-V": 0.0, "spread": "0.11 eV"}, "top_eV": {"r²SCAN+rVV10": -1.49, "rev-vdW-DF2": -1.14, "optB88-vdW": -1.51, "HSE06-D3(BJ)": -1.45, "ωB97M-V": -1.7, "spread": "0.56 eV (38%)"}, "reaction_energy_with_the_by_product_in_the_gas_eV": {"r²SCAN+rVV10": -1.77, "rev-vdW-DF2": -1.44, "optB88-vdW": -1.7, "HSE06-D3(BJ)": -1.81, "ωB97M-V": -1.9, "spread": "0.46 eV (26%)"}, "the_same_with_the_product_settled_to_a_lower_form_which_the_rates_do_not_use_eV": {"r²SCAN+rVV10": -1.93, "rev-vdW-DF2": -1.59, "optB88-vdW": -1.85, "HSE06-D3(BJ)": -1.96, "ωB97M-V": -2.09, "spread": "0.50 eV (26%)"}, "desorption_barrier_of_the_by_product_eV": {"r²SCAN+rVV10": 0.54, "rev-vdW-DF2": 0.46, "optB88-vdW": 0.58, "HSE06-D3(BJ)": 0.43, "ωB97M-V": 0.61, "spread": "0.18 eV (33%)"}, "vibrations": "calculated and estimated", "log10_prefactor_per_second_at_250_C": 11.3, "notes_on_the_results": {"doubts": ["Bonds other than its own changed too, and the energies include that."]}}, "log10_rate_of_the_fastest_reaction_per_site_per_second": {"rev-vdW-DF2": [1.7, -0.4, -1.8], "optB88-vdW": [3.2, 1.2], "HSE06-D3(BJ)": [2.6, 0.7], "ωB97M-V": [4.0, 2.7]}, "other_reactions": [{"equation": "Hf(NMe₂)₄ → HfC₈H₂₄N₄(H)*, with what it took from the face in brackets", "doubts": ["Some of these results are doubtful; see the notes after them."], "r²SCAN+rVV10": {"reaction_energy_eV": -1.72}, "notes_on_the_results": {"doubts": ["Its top is a constrained structure, and no saddle.", "At 250 °C its product mostly falls back."]}}, {"equation": "N–H* + Hf(NMe₂)₄ → N–Hf(NMe₂)₃* + HNMe₂", "doubts": ["Some of these results are doubtful; see the notes after them."], "r²SCAN+rVV10": {"reaction_energy_with_the_by_product_in_the_gas_eV": -1.28}, "notes_on_the_results": {"doubts": ["Its saddle is very loose, or another motion's."]}}], "notes_on_the_results": {"doubts": ["The bound molecule comes within 2.9 Å of its periodic image, so its energy includes that contact.", "The bound molecule has a bond far longer than in the gas (Hf–N, by 21%), so it's only loosely called whole."]}}}, "inhibitor_on_the_clean_surfaces": {"W(110)": {"cell": "1.13 nm², 64 atoms before the gas, 3×3 k-points and 510 eV", "whole_molecule": {"held_by": "1 bond between its N and the face's W", "shortest_distances_Å": {"its N to the face's W": 2.41}, "its_most_stretched_bond": "Si–N, by 6%", "bader_charge_of_the_bound_molecule_e": -0.08, "binding_energy_eV": {"r²SCAN+rVV10": -1.38, "rev-vdW-DF2": -1.11, "optB88-vdW": -1.14, "spread": "0.27 eV (20%)"}, "vibrations": "calculated", "desorption": {"log10_prefactor_per_second_at_250_C": 19.1, "log10_rate_constant_per_second": {"r²SCAN+rVV10": [3.1, 6.2, 8.3], "rev-vdW-DF2": [6.4, 8.8, 10.5], "optB88-vdW": [6.1, 8.6, 10.2], "spread": [3.3, 2.6, 2.2]}}}, "fastest_reaction_by_r²SCAN+rVV10_at_250_C": {"equation": "SiMe₃(NMe₂) → C₅H₁₄NSi* + H*, by C–H scission", "doubts": ["Some of these results are doubtful; see the notes after them."], "sort": "scission of one of its C–H bonds", "lengths_at_its_top_Å": {"C–H, parting": 1.39}, "bader_charge_of_the_gas's_atoms_at_its_end_e": -1.13, "barrier_eV": {"r²SCAN+rVV10": 0.32, "rev-vdW-DF2": 0.34, "optB88-vdW": 0.43, "spread": "0.11 eV (34%)"}, "top_eV": {"r²SCAN+rVV10": -1.06, "rev-vdW-DF2": -0.76, "optB88-vdW": -0.7, "spread": "0.36 eV (34%)"}, "vibrations": "calculated", "log10_prefactor_per_second_at_250_C": 12.1, "notes_on_the_results": {"doubts": ["Its reaction energy is that of a lower form of the product, to which no way was calculated."]}}, "log10_rate_of_the_fastest_reaction_per_site_per_second": {"r²SCAN+rVV10": [5.4, 5.3, 5.3], "rev-vdW-DF2": [5.4, 5.3, 4.8], "optB88-vdW": [5.4, 5.2, 4.4], "spread": [0.0, 0.1, 0.9]}, "other_reactions": [{"equation": "SiMe₃(NMe₂) → SiMe₃* + NMe₂*", "doubts": ["Some of these results are doubtful; see the notes after them."], "notes_on_the_results": {"doubts": ["No path was found.", "On its path the molecule comes near its periodic image, so the values include that contact."]}}]}, "Si₂N₂O": {"cell": "1.18 nm², 115 atoms before the gas, 1×1 k-points and 540 eV", "whole_molecule": {"held_by": "1 hydrogen bond between its N and the face's H", "shortest_distances_Å": {"its N to the face's H": 1.79}, "bader_charge_of_the_bound_molecule_e": 0.05, "binding_energy_eV": {"r²SCAN+rVV10": -0.81, "rev-vdW-DF2": -0.72, "optB88-vdW": -0.94, "HSE06-D3(BJ)": -0.86, "ωB97M-V": -0.83, "spread": "0.22 eV (27%)"}, "vibrations": "calculated", "desorption": {"log10_prefactor_per_second_at_250_C": 18.1, "log10_rate_constant_per_second": {"r²SCAN+rVV10": [9.7, 11.3, 12.4], "rev-vdW-DF2": [10.7, 12.1, 13.1], "optB88-vdW": [8.1, 10.0, 11.3], "HSE06-D3(BJ)": [9.1, 10.8, 12.0], "ωB97M-V": [9.4, 11.1, 12.2], "spread": [2.6, 2.1, 1.8]}}}, "fastest_reaction_by_r²SCAN+rVV10_at_250_C": {"equation": "O–H* + SiMe₃(NMe₂) → O–SiMe₃* + HNMe₂", "sort": "exchange of its NMe₂ with the face's O–H", "lengths_at_its_top_Å": {"O–H, parting": 1.66, "H–N, forming": 1.05, "Si–O, forming": 2.41}, "barrier_eV": {"r²SCAN+rVV10": 0.5, "rev-vdW-DF2": 0.45, "optB88-vdW": 0.47, "HSE06-D3(BJ)": 0.55, "ωB97M-V": 0.52, "spread": "0.10 eV (20%)"}, "top_eV": {"r²SCAN+rVV10": -0.3, "rev-vdW-DF2": -0.27, "optB88-vdW": -0.47, "HSE06-D3(BJ)": -0.31, "ωB97M-V": -0.31, "spread": "0.20 eV (67%)"}, "reaction_energy_with_the_by_product_in_the_gas_eV": {"r²SCAN+rVV10": -0.96, "rev-vdW-DF2": -0.88, "optB88-vdW": -1.01, "HSE06-D3(BJ)": -1.04, "ωB97M-V": -0.98, "spread": "0.16 eV (17%)"}, "desorption_barrier_of_the_by_product_eV": {"r²SCAN+rVV10": 0.36, "rev-vdW-DF2": 0.34, "optB88-vdW": 0.45, "HSE06-D3(BJ)": 0.4, "ωB97M-V": 0.38, "spread": "0.11 eV (31%)"}, "vibrations": "calculated", "log10_prefactor_per_second_at_250_C": 11.4}, "log10_rate_of_the_fastest_reaction_per_site_per_second": {"r²SCAN+rVV10": [0.4, 0.0, -0.3], "rev-vdW-DF2": [0.0, -0.3, -0.5], "optB88-vdW": [2.3, 1.6], "HSE06-D3(BJ)": [0.5, 0.1, -0.2], "ωB97M-V": [0.5, 0.1, -0.2]}, "other_reactions": [{"equation": "N–H* + SiMe₃(NMe₂) → N–SiMe₃* + HNMe₂", "r²SCAN+rVV10": {"reaction_energy_with_the_by_product_in_the_gas_eV": -0.44}}]}}, "inhibitor_layers": {"W(110)": {"form": "a layer of SiC₅H₁₄N from SiMe₃(NMe₂), held by C–W and N–W bonds (SiMe₃(NMe₂) → SiC₅H₁₄N* + ½ H₂)", "molecules_in_the_cell": 3, "molecules_per_nm2": 2.0, "height_Å": 5.4, "bonds_to_the_face": {"Si–W": {"for_each_molecule": 0.3, "mean_Å": 3.18}, "C–W": {"for_each_molecule": 2.3, "mean_Å": 2.36}, "N–W": {"for_each_molecule": 1.0, "mean_Å": 2.4}}, "share_of_the_face_hidden_from_above": 0.84, "widest_opening_from_above_Å": 1.4, "widest_opening_with_one_missing_Å": 7.0, "energy_of_adding_the_first_eV": {"r²SCAN+rVV10": -1.63, "rev-vdW-DF2": -1.39, "optB88-vdW": -1.34, "spread": "0.29 eV (18%)"}, "loss_by_heat": {"equation": "C₅H₁₄NSi* → CH₂* + C₄H₁₂NSi*", "doubts": ["Only the scission of one of each molecule's Si–C bonds was searched. Its other bonds may part far sooner.", "Some of these results are doubtful; see the notes after them."], "top_eV": {"r²SCAN+rVV10": 0.15, "rev-vdW-DF2": 0.16, "optB88-vdW": 0.23, "spread": "0.08 eV (53%)"}, "vibrations": "calculated and estimated", "log10_rate_of_crossing_its_top_per_molecule_per_second": {"r²SCAN+rVV10": [10.7, 11.0, 11.3], "rev-vdW-DF2": [10.5, 11.1], "optB88-vdW": [9.7, 10.2, 10.6]}, "notes_on_the_results": {"doubts": ["By r²SCAN+rVV10 at 250 °C its product mostly falls back, so its rate of crossing is an upper limit on its decomposing by this path.", "In C₅H₁₄NSi* → CH₂* + C₄H₁₂NSi* nothing was followed to the gas. Its products lie where the path ended, which may be far above their lowest places. So the molecule may decompose nearly as fast as it crosses that top."]}}, "loss_by_H₂O": {"equation": "C₅H₁₄NSi* + H₂O → SiMe₃(NMe₂) + OH*", "doubts": ["Some of these results are doubtful; see the notes after them."], "top_eV": {"r²SCAN+rVV10": 0.29, "rev-vdW-DF2": 0.3, "optB88-vdW": 0.22, "spread": "0.08 eV (28%)"}, "reaction_energy_with_the_by_product_in_the_gas_eV": {"r²SCAN+rVV10": 0.43, "rev-vdW-DF2": 0.32, "optB88-vdW": 0.3, "spread": "0.13 eV (30%)"}, "the_same_with_the_product_settled_to_a_lower_form_which_the_rates_do_not_use_eV": {"r²SCAN+rVV10": 0.1, "rev-vdW-DF2": 0.02, "optB88-vdW": 0.02, "spread": "0.08 eV (80%)"}, "vibrations": "calculated", "log10_rate_per_molecule_per_second": {"r²SCAN+rVV10": [-1.4, -0.8, -0.4], "rev-vdW-DF2": [-1.6, -1.0, -0.5], "optB88-vdW": [-0.6, -0.1, 0.2], "spread": [1.0, 0.9, 0.7]}, "notes_on_the_results": {"doubts": ["The layer is crowded, in that its weakest molecule gains 0.3 eV less than a lone one in r²SCAN+rVV10. Any one molecule's loss can relieve that, so a fast loss may only thin the layer."]}}}, "Si₂N₂O": {"form": "a layer of SiC₃H₉ from SiMe₃(NMe₂), held by Si–O bonds, in place of some of the face's H (SiMe₃(NMe₂) + H* → SiC₃H₉* + C₂H₇N)", "molecules_in_the_cell": 3, "molecules_per_nm2": 2.5, "height_Å": 3.4, "bonds_to_the_face": {"Si–O": {"for_each_molecule": 1.0, "mean_Å": 1.66}}, "share_of_the_face_hidden_from_above": 0.76, "widest_opening_from_above_Å": 2.6, "widest_opening_with_one_missing_Å": 4.2, "face's_protons_left_in_the_cell": {"N–H": 8, "O–H": 1}, "energy_of_adding_the_first_eV": {"r²SCAN+rVV10": -1.01, "rev-vdW-DF2": -0.91, "optB88-vdW": -1.05, "HSE06-D3(BJ)": -1.07, "ωB97M-V": -1.03, "spread": "0.16 eV (16%)"}, "loss_by_heat": {"equation": "C₃H₉OSi* + H* → C₃H₁₀OSi", "doubts": ["Some of these results are doubtful; see the notes after them."], "top_eV": {"r²SCAN+rVV10": 3.7, "rev-vdW-DF2": 3.35, "optB88-vdW": 3.47, "HSE06-D3(BJ)": 3.75, "ωB97M-V": 3.72, "spread": "0.40 eV (11%)"}, "reaction_energy_with_the_by_product_in_the_gas_eV": {"r²SCAN+rVV10": 3.98, "rev-vdW-DF2": 3.64, "optB88-vdW": 3.94, "HSE06-D3(BJ)": 4.03}, "vibrations": "calculated and estimated", "log10_rate_per_molecule_per_second": {"r²SCAN+rVV10": [-31.1, -22.6, -16.8], "rev-vdW-DF2": [-27.0, -19.3, -14.0], "optB88-vdW": [-28.4, -20.4, -15.0], "HSE06-D3(BJ)": [-31.7, -23.1, -17.2], "ωB97M-V": [-31.3, -22.8, -16.9], "spread": [4.7, 3.8, 3.2]}, "notes_on_the_results": {"doubts": ["A constrained structure stands in for its transition state, so its rate is rough.", "The layer is crowded, in that its weakest molecule gains 0.5 eV less than a lone one in r²SCAN+rVV10. Any one molecule's loss can relieve that, so a fast loss may only thin the layer."]}}}}, "precursor_on_a_full_layer": {"Si₂N₂O": {"cell": "1.18 nm², with 151 atoms in the slab and its layer, 1×1 k-points and a cutoff of 540 eV", "not_searched": ["The clean face's reaction Hf(NMe₂)₄ → HfC₈H₂₄N₄(H)*, with what it took from the face in brackets wasn't searched here."], "whole_molecule": {"held_by": "no bond or hydrogen bond, going by distances", "shortest_distances_Å": {"its C to an inhibitor's H": 2.65}, "height_of_its_Hf_above_the_undisturbed_layer's_highest_heavy_atom_Å": 2.0, "bader_charge_of_the_bound_molecule_e": 0.01, "binding_energy_eV": {"r²SCAN+rVV10": -0.69, "rev-vdW-DF2": -0.54, "optB88-vdW": -0.94, "HSE06-D3(BJ)": -0.71, "ωB97M-V": -0.84, "spread": "0.40 eV (58%)"}, "vibrations": "estimated", "desorption": {"log10_rate_constant_per_second": {"r²SCAN+rVV10": [12.2, "at once", "at once"], "rev-vdW-DF2": ["at once", "at once", "at once"], "optB88-vdW": [9.3, 11.2, 12.4], "HSE06-D3(BJ)": [12.0, "at once", "at once"], "ωB97M-V": [10.4, 12.1, "at once"]}}}, "fastest_reaction_by_r²SCAN+rVV10_at_250_C": {"equation": "N–H* + Hf(NMe₂)₄ → N–Hf(NMe₂)₃* + HNMe₂", "sort": "exchange of its NMe₂ with the face's N–H", "lengths_at_its_top_Å": {"N–H, parting": 1.54, "H–N, forming": 1.13, "Hf–N, forming": 3.07}, "barrier_eV": {"r²SCAN+rVV10": 1.99, "rev-vdW-DF2": 2.04, "optB88-vdW": 2.02, "HSE06-D3(BJ)": 2.1, "ωB97M-V": 1.98, "spread": "0.12 eV (6%)"}, "reaction_energy_with_the_by_product_in_the_gas_eV": {"r²SCAN+rVV10": 0.93, "rev-vdW-DF2": 1.11, "optB88-vdW": 0.81, "HSE06-D3(BJ)": 0.92, "ωB97M-V": 0.71, "spread": "0.40 eV (43%)"}, "vibrations": "estimated", "log10_prefactor_per_second_at_250_C": 8.4}, "log10_rate_of_the_fastest_reaction_per_site_per_second": {"r²SCAN+rVV10": [-24.3, -20.9, -18.7], "rev-vdW-DF2": [-26.6, -22.8, -20.2], "optB88-vdW": [-21.7, -18.9, -17.0], "HSE06-D3(BJ)": [-25.3, -21.8, -19.4], "ωB97M-V": [-22.3, -19.4, -17.4], "spread": [4.9, 3.9, 3.2]}, "other_reactions": [{"equation": "O–[C₃H₉Si]* + Hf(NMe₂)₄ → O–Hf(NMe₂)₃* + [C₃H₉Si]NMe₂, where the inhibitor's group is in square brackets", "doubts": ["Some of these results are doubtful; see the notes after them."], "r²SCAN+rVV10": {"reaction_energy_with_the_by_product_in_the_gas_eV": -0.29}, "notes_on_the_results": {"doubts": ["Its saddle wasn't followed down to the reactants and the products."]}}]}}, "precursor_on_a_layer_with_one_molecule_missing": {"W(110)": {"note": "These take the layer as given, though r²SCAN+rVV10 doesn't show it to stay at 150 or 250 or 350 °C.", "cell": "1.48 nm², with 126 atoms in the slab and its layer, 2×2 k-points and a cutoff of 510 eV", "not_searched": ["No further reaction was searched, since in the learned potential the precursor reacts freely with the face itself."], "whole_molecule": {"held_by": "bonding of its Hf to the face's W and bonding of its N to the face's W", "shortest_distances_Å": {"its Hf to the face's W": 2.97}, "height_of_its_Hf_above_the_undisturbed_layer's_highest_heavy_atom_Å": -2.2, "bader_charge_of_the_bound_molecule_e": -0.47, "binding_energy_eV": {"r²SCAN+rVV10": -2.35, "rev-vdW-DF2": -1.78, "optB88-vdW": -1.86, "spread": "0.57 eV (24%)"}, "vibrations": "estimated", "desorption": {"log10_prefactor_per_second_at_250_C": 25.2, "log10_rate_constant_per_second": {"r²SCAN+rVV10": [-2.1, 3.1, 6.6], "rev-vdW-DF2": [4.7, 8.7, 11.3], "optB88-vdW": [3.8, 7.9, 10.7], "spread": [6.8, 5.6, 4.7]}}}, "fastest_reaction_by_r²SCAN+rVV10_at_250_C": {"equation": "Hf(NMe₂)₄ → C₈H₂₃HfN₄* + H*, by C–H scission", "doubts": ["Some of these results are doubtful; see the notes after them."], "sort": "scission of one of its C–H bonds", "lengths_at_its_top_Å": {"C–H, parting": 1.37}, "barrier_eV": {"r²SCAN+rVV10": 0.35, "rev-vdW-DF2": 0.31, "optB88-vdW": 0.34, "spread": "0.04 eV (11%)"}, "top_eV": {"r²SCAN+rVV10": -2.0, "rev-vdW-DF2": -1.47, "optB88-vdW": -1.52, "spread": "0.53 eV (26%)"}, "vibrations": "estimated", "log10_prefactor_per_second_at_250_C": 13.7, "notes_on_the_results": {"doubts": ["Its saddle wasn't followed down to the reactants and the products."]}}, "log10_rate_of_the_fastest_reaction_per_site_per_second": {"r²SCAN+rVV10": [4.0], "rev-vdW-DF2": [3.8], "optB88-vdW": [4.0]}}, "Si₂N₂O": {"cell": "1.18 nm², with 139 atoms in the slab and its layer, 1×1 k-points and a cutoff of 540 eV", "not_searched": ["The clean face's reaction Hf(NMe₂)₄ → HfC₈H₂₄N₄(H)*, with what it took from the face in brackets wasn't searched here."], "whole_molecule": {"held_by": "no bond or hydrogen bond, going by distances", "shortest_distances_Å": {"its H to the face's O": 2.41}, "height_of_its_Hf_above_the_undisturbed_layer's_highest_heavy_atom_Å": 1.6, "bader_charge_of_the_bound_molecule_e": 0.01, "binding_energy_eV": {"r²SCAN+rVV10": -0.83, "rev-vdW-DF2": -0.75, "optB88-vdW": -1.13, "HSE06-D3(BJ)": -0.92, "ωB97M-V": -0.94, "spread": "0.38 eV (46%)"}, "vibrations": "estimated", "desorption": {"log10_prefactor_per_second_at_250_C": 19.1, "log10_rate_constant_per_second": {"r²SCAN+rVV10": [10.5, 12.2, "at once"], "rev-vdW-DF2": [11.5, "at once"], "optB88-vdW": [6.9, 9.3, 10.8], "HSE06-D3(BJ)": [9.4, 11.3, 12.5], "ωB97M-V": [9.2, 11.1, 12.4]}}}, "fastest_reaction_by_r²SCAN+rVV10_at_250_C": {"equation": "O–H* + Hf(NMe₂)₄ → O–Hf(NMe₂)₃* + HNMe₂", "sort": "exchange of its NMe₂ with the face's O–H", "lengths_at_its_top_Å": {"O–H, parting": 1.12, "H–N, forming": 1.41, "Hf–O, forming": 2.5}, "barrier_eV": {"r²SCAN+rVV10": 0.5, "rev-vdW-DF2": 0.77, "optB88-vdW": 0.65, "HSE06-D3(BJ)": 0.66, "ωB97M-V": 0.49, "spread": "0.28 eV (56%)"}, "top_eV": {"r²SCAN+rVV10": -0.33, "rev-vdW-DF2": 0.02, "optB88-vdW": -0.48, "HSE06-D3(BJ)": -0.27, "ωB97M-V": -0.45, "spread": "0.50 eV (152%)"}, "reaction_energy_with_the_by_product_in_the_gas_eV": {"r²SCAN+rVV10": -0.69, "rev-vdW-DF2": -0.43, "optB88-vdW": -0.8, "HSE06-D3(BJ)": -0.76, "ωB97M-V": -0.89, "spread": "0.46 eV (67%)"}, "desorption_barrier_of_the_by_product_eV": {"r²SCAN+rVV10": 0.73, "rev-vdW-DF2": 0.53, "optB88-vdW": 0.71, "HSE06-D3(BJ)": 0.59, "ωB97M-V": 0.84, "spread": "0.31 eV (42%)"}, "vibrations": "calculated and estimated", "log10_prefactor_per_second_at_250_C": 8.5}, "log10_rate_of_the_fastest_reaction_per_site_per_second": {"r²SCAN+rVV10": [-3.2, -3.9, -4.3], "rev-vdW-DF2": [-7.3, -7.2, -7.1], "optB88-vdW": [-1.4, -2.4, -3.1], "HSE06-D3(BJ)": [-3.9, -4.5, -4.8], "ωB97M-V": [-1.7, -2.7, -3.3], "spread": [5.9, 4.8, 4.0]}, "other_reactions": [{"equation": "N–H* + Hf(NMe₂)₄ → N–Hf(NMe₂)₃* + HNMe₂", "r²SCAN+rVV10": {"reaction_energy_with_the_by_product_in_the_gas_eV": -0.47}}]}}, "comparison": {"about": "These are calculated steps on ideal slabs, and no forecast of whether or where a film grows, even where the methods agree. A rule that we built on such steps called 22 of 50 published cases of selective deposition rightly (44%), where always saying “no selectivity” gets 25. What follows comes from the same states as the rates above. The precursor's uptake is how often an empty site gains it for at least a second. Where the bound molecule stays that long, every collision is assumed to count, less any that a calculated saddle before that state turns back. Otherwise it's the collisions times the chance of its likeliest reaction that leaves its central atom there. It has a range where a product can fall back or carry that atom off, or where the whole molecule, if it ignored its neighbours, would fill most sites but leaves within a second, as the further step that uses that state up takes a second or no time. Where r²SCAN+rVV10 has a by-product leave within that second, its calculated exit is the further step, and gives no range. By our own criterion the inhibitor stays where a lone molecule takes the layer's form within 100 s at 100 Pa, and then can't return to the gas within a second. A form that loses an H to a metal, or an acidic one to a bare metallic nitride's N or a metal's adsorbed O (whose hop to the metal is assumed), stays instead unless it's over 0.2 eV uphill in free energy, with that H adsorbed or gone as H₂ at 0.1 Pa, and always where we lack the H's energy. The layer is then taken to be complete, unless heat removes one of its molecules, or takes one over the top of a scission on a metal (other than a β hydrogen's), within a second, which may only thin it, and the precursor then has no rate. Nor has it where a form that wouldn't last crosses such a top, or loses one of two fragments other than H, sooner than it returns to the gas. Otherwise, where no form stays the surface is taken to be clean, though a few molecules may still break there, and where only another form does, whose layer wasn't calculated, the precursor has no rate. A layer is full by our own cut-off on what a further molecule gains, and a missing molecule's site is as it was before the inhibitor came. Further bonds, cross-links and reactions of a molecule's leftover ligands are left out, and only a few sorts of loss were searched. A form that has given off a by-product is assumed not to return, though on a hydroxylated oxide it might, by taking a neighbouring OH's proton.", "the_inhibitor's_fate": {"W(110)": {"note": "These leave out a possible way of decomposing, which wasn't searched.", "r²SCAN+rVV10": ["thins or decomposes", "thins or decomposes", "thins or decomposes"], "rev-vdW-DF2": ["thins or decomposes", "thins or decomposes", "thins or decomposes"], "optB88-vdW": ["thins or decomposes", "thins or decomposes", "thins or decomposes"]}, "Si₂N₂O": {"r²SCAN+rVV10": ["stays", "stays", "stays"], "rev-vdW-DF2": ["stays", "stays", "stays"], "optB88-vdW": ["stays", "stays", "stays"], "HSE06-D3(BJ)": ["stays", "stays", "stays"], "ωB97M-V": ["stays", "stays", "stays"]}}, "log10_of_the_precursor's_uptake_on_W(110)_over_that_on_Si₂N₂O": {"without the inhibitor": {"r²SCAN+rVV10": [0.0, "2.0 to 3.0"], "rev-vdW-DF2": [2.5, 4.5, 5.9], "optB88-vdW": [0.0, 0.9, 2.8]}}, "at_250_C": {"the inhibitor": "By r²SCAN+rVV10, on W(110) the inhibitor thins or decomposes, and on Si₂N₂O it stays. On W(110) heat breaks up a better-held molecule of the layer in very roughly 10^-11 s (C₅H₁₄NSi* → CH₂* + C₄H₁₂NSi*, -0.3 eV), though its fragments may rejoin. What that leaves can differ from the calculated gap. On W(110) H₂O removes a better-held molecule of the layer in about 10^1 s (C₅H₁₄NSi* + H₂O → SiMe₃(NMe₂) + OH*, +0.4 eV), which may only thin it, as it's crowded. What that leaves can differ from the calculated gap. On Si₂N₂O no rate is given for the layer's loss by H₂O.", "without the inhibitor": "By r²SCAN+rVV10, on W(110) the precursor binds by 4.0 eV and stays, and is assumed to be taken up at every collision, which is an upper limit, as any barrier on its way in is left out. On Si₂N₂O the precursor is taken up by reacting (O–H* + Hf(NMe₂)₄ → O–Hf(NMe₂)₃* + HNMe₂, with further changes of bonds), at about 10^3 s⁻¹. On Si₂N₂O part of that reaction's way has no calculated top, so the rate may be too high. Its calculated uptake is at least tenfold faster on W(110) by r²SCAN+rVV10 and rev-vdW-DF2, but within tenfold on the two by optB88-vdW. It's over 1 s⁻¹ on both by r²SCAN+rVV10 and optB88-vdW."}}}